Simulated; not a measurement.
{"reaction": "NbF3 → NbF2 + F", "what": "Loss of F from niobium trifluoride as a radical, in the gas", "about": "Each species is calculated as one uncharged molecule in vacuum, in its lowest form found, whatever its form in a real solid, liquid or vapour. Molecules are chosen to fill series, and some have never been made.", "series": ["Loss of F from MF3 as a radical, in the gas", "Loss of X from NbX3 as a radical, in the gas", "Loss of F from NbFₙ as a radical, in the gas"], "method": {"program": "The DFT code, in Gaussian basis sets, with all electrons and scalar relativity (X2C).", "structures": "Shapes, conformers and spins were searched with the learned potential OrbMol-v2. The lowest few of each spin were then relaxed in PBE0-D3(BJ), which also gave the harmonic vibrations. That used x2c-TZVPPall on C and H, and the energies' basis on other atoms.", "energies": "Single points on those structures, each with a search for lower electronic states, in x2c-TZVPPall (quadruple zeta from K on) with added diffuse functions, and with no counterpoise correction. Open shells are unrestricted, and so is a singlet where that lowers it. Each species has the spin that is lowest in ωB97M-V, which is the main method. ωB97M(2) is a double hybrid. Its second-order term can fail badly for a partly filled d shell, above all in the first row.", "CCSD(T)": "On restricted Hartree–Fock orbitals, in x2c-TZVPPall, plus MP2's change on going to x2c-QZVPPall with added diffuse functions. Hf to Hg instead have cc-pwCVTZ-PP and cc-pwCVQZ-PP, with core potentials. The valence is correlated, with any shells just under it, and the rest is frozen. It isn't extrapolated to a complete basis.", "thermal_terms": "An ideal gas at 1 bar, of rigid rotors with PBE0-D3(BJ)'s unscaled harmonic vibrations. The entropy of modes under about 100 cm⁻¹ is damped by Grimme's formula. Only one conformer counts, so entropies and free energies of floppy molecules are rough. All the methods share these terms, and the spin–orbit shift.", "charges_and_bond_orders": "Intrinsic charges and spin populations come from the DFT code's own form of intrinsic atomic orbitals, and bond orders are Wiberg–Mayer indices in similar orbitals.", "spin_orbit_coupling": "Its shift is that of self-consistent two-component PBE0, in a triple-zeta basis with spin–orbit core potentials on heavy atoms. A light degenerate radical has its first-order lowering instead, and a free F, Cl or Br atom has its hydride's shift plus that lowering (an atom's from the DFT code's built-in PBE atom)."}, "check_against_measurements": "This reaction counts as unchecked, as the check had too few cases like it. On 30 measured transition metals' bond enthalpies (nearly all to F, Cl or methyl, and none of them to Zr or Hf), ωB97M-V is off by a mean of 18 kJ/mol (4.8%), and passes the marks that were set beforehand.", "check_of_the_search": "Of 139 random reactions that were searched again, with 2.5 times the effort and other random starts, 0 of 263 species and 2 of 32 saddles came out over 4 kJ/mol lower. The largest fall in a barrier was 41 kJ/mol (13%). The reaction enthalpies moved by a mean of 0.1 kJ/mol (0.04%). That leaves out 1 whose repeat hadn't ended.", "doubts": ["Some of these results are doubtful; see the notes after them."], "products_less_reactants": {"enthalpy_at_298_K_kJ_per_mol": {"ωB97M-V": 554.7, "PBE0-D3(BJ)": 541.0, "r²SCAN-D4": 556.9, "ωB97M(2)": 547.6, "CCSD(T)": 544.5}, "agreement": "The 5 values agree on its sign. They span 16 kJ/mol, or 3% of ωB97M-V's.", "its_parts_kJ_per_mol": {"ωB97M-V electronic energy": 559.1, "spin–orbit shift": -1.5, "PBE0-D3(BJ) zero-point energy": -5.5, "heating to 298 K": 2.6}, "PBE0-D3(BJ)_entropy_at_298_K_J_per_mol_K": 119, "ωB97M-V_Gibbs_energy_at_1_bar_kJ_per_mol": {"298 K": 519, "500 K": 495, "700 K": 470}, "D3(BJ)_dispersion's_part_of_PBE0's_value_kJ_per_mol": 1.4}, "the_broken_bond_in_PBE0-D3(BJ)": {"ligand": "F", "distances_Å": {"Nb–F": 1.878}, "bond_order": 0.82, "relaxed_force_constant_N_per_m": 287, "ligand's_intrinsic_charge_e": -0.51, "ligand's_Bader_charge_e": -0.69, "electronic_energy_to_part_the_unrelaxed_fragments_kJ_per_mol": 568, "their_relaxation_afterwards_kJ_per_mol": {"the rest": -23, "the ligand": 0}}, "ceilings_on_the_rate": {"method": "A rough ceiling, as no path was searched: the equilibrium constant, times the rate at which the two products would rejoin if every collision of hard spheres 5 Å across did so, and at most kT/h. A barrier to rejoining, a change of spin or the need to line up makes the real rate lower, perhaps by powers of ten. It's the forward rate alone, in the high-pressure limit, so a small molecule at a reactor's pressure can be far slower, and a surface far faster. The rates aren't checked against measurements, and an error of 10 kJ/mol changes one 8-fold at 300 °C. The methods share their entropies, whose error can be tenfold too, and isn't in the spread.", "200 °C": {"log10_of_the_rate_per_s": {"ωB97M-V": -45.0, "PBE0-D3(BJ)": -43.5, "r²SCAN-D4": -45.2, "ωB97M(2)": -44.2, "CCSD(T)": -43.9}, "spread_across_methods_in_powers_of_ten": 1.8, "in_ωB97M-V": {"set_by": "the products' parting", "ΔH_kJ_per_mol": 555, "log10_of_the_prefactor_of_exp(−ΔH/RT)_per_s": 16.3}}, "300 °C": {"log10_of_the_rate_per_s": {"ωB97M-V": -34.3, "PBE0-D3(BJ)": -33.1, "r²SCAN-D4": -34.5, "ωB97M(2)": -33.7, "CCSD(T)": -33.4}, "spread_across_methods_in_powers_of_ten": 1.5, "in_ωB97M-V": {"set_by": "the products' parting", "ΔH_kJ_per_mol": 555, "log10_of_the_prefactor_of_exp(−ΔH/RT)_per_s": 16.2}}, "400 °C": {"log10_of_the_rate_per_s": {"ωB97M-V": -26.8, "PBE0-D3(BJ)": -25.8, "r²SCAN-D4": -27.0, "ωB97M(2)": -26.3, "CCSD(T)": -26.0}, "spread_across_methods_in_powers_of_ten": 1.2, "in_ωB97M-V": {"set_by": "the products' parting", "ΔH_kJ_per_mol": 555, "log10_of_the_prefactor_of_exp(−ΔH/RT)_per_s": 16.2}}}, "species": [{"species": "NbF3", "name": "niobium trifluoride", "formula": "F3Nb", "spin": "triplet", "⟨S²⟩_in_ωB97M-V": 2.003, "spins_tried": ["singlet", "triplet"], "electronic_energies_of_other_low_spins_over_this_one_kJ_per_mol": {"broken-symmetry singlet (a mixture of spins, with ⟨S²⟩ = 0.54 in ωB97M-V)": {"ωB97M-V": 6.4, "PBE0-D3(BJ)": 15.4, "r²SCAN-D4": 9.3, "ωB97M(2)": 10.4}}, "starts_relaxed": {"by the learned potential": 34, "by DFT, until clearly higher": 10}, "in_PBE0-D3(BJ)": {"bonds_to_the_centre": [{"ligand": "F", "count": 1, "distances_Å": {"Nb–F": 1.853}, "bond_order": 0.86, "relaxed_force_constant_N_per_m": 435, "ligand's_intrinsic_charge_e": -0.48}, {"ligand": "F", "count": 2, "distances_Å": {"Nb–F": 1.878}, "bond_order": 0.82, "relaxed_force_constant_N_per_m": 287, "ligand's_intrinsic_charge_e": -0.51}], "angles_degrees": {"F–Nb–F": [105, 128]}, "centre's_charge_e": {"intrinsic": 1.49, "Bader": 2.05}, "centre's_intrinsic_spin_population": 1.96, "dipole_moment_D": 1.1, "highest_filled_level_eV": -6.22, "orbital_gap_eV": 3.48, "zero_point_energy_kJ_per_mol": 13.9, "entropy_at_298_K_J_per_mol_K": 325, "strongest_harmonic_infrared_bands_[cm⁻¹,km/mol]": [[117, 12], [175, 6], [597, 195], [660, 1], [710, 241]], "atoms_Å": "Nb 0.000 0.000 0.000; F -0.389 0.864 -1.593; F -1.142 -0.271 1.466; F 1.622 -0.798 0.506"}}, {"species": "NbF2", "name": "niobium difluoride", "formula": "F2Nb", "spin": "quartet", "⟨S²⟩_in_ωB97M-V": 3.754, "spins_tried": ["doublet", "quartet"], "electronic_energies_of_other_low_spins_over_this_one_kJ_per_mol": {"broken-symmetry doublet (a mixture of spins, with ⟨S²⟩ = 1.74 in ωB97M-V)": {"ωB97M-V": 55.0, "PBE0-D3(BJ)": 60.3, "r²SCAN-D4": 48.2, "ωB97M(2)": 64.6}}, "starts_relaxed": {"by the learned potential": 18, "by DFT, until clearly higher": 6}, "in_PBE0-D3(BJ)": {"bonds_to_the_centre": [{"ligand": "F", "count": 2, "distances_Å": {"Nb–F": 1.872}, "bond_order": 0.84, "relaxed_force_constant_N_per_m": 402, "ligand's_intrinsic_charge_e": -0.5}], "angles_degrees": {"F–Nb–F": [161]}, "centre's_charge_e": {"intrinsic": 1.01, "Bader": 1.42}, "centre's_intrinsic_spin_population": 3.05, "dipole_moment_D": 0.55, "highest_filled_level_eV": -6.04, "orbital_gap_eV": 3.86, "zero_point_energy_kJ_per_mol": 8.4, "entropy_at_298_K_J_per_mol_K": 285, "strongest_harmonic_infrared_bands_[cm⁻¹,km/mol]": [[648, 10], [680, 254]], "atoms_Å": "Nb 0.000 0.000 0.000; F -1.683 0.120 0.810; F 1.431 -0.634 -1.027"}}, {"species": "F", "name": "fluorine atom", "formula": "F", "smiles": "[F]", "spin": "doublet", "⟨S²⟩_in_ωB97M-V": 0.752}], "notes_on_the_results": {"doubts": ["In ωB97M-V the broken-symmetry singlet (a mixture of spins, with ⟨S²⟩ = 0.54 in ωB97M-V) of NbF3 is only 6 kJ/mol higher, which is too little to be sure of its spin."]}, "run_times": ["search over shapes, conformers and spins, with the learned potential OrbMol-v2, 2 runs (3 to 4 atoms): 11 to 16 s each on 4 vCPUs (AMD EPYC).", "PBE0-D3(BJ) relaxations and vibrations, in the DFT code, 3 runs (1 to 4 atoms): 4 to 915 s each on 4 vCPUs (AMD EPYC).", "single points in four functionals, with PBE0's charges and bond orders, in the DFT code, 5 runs (1 to 4 atoms): 3 to 354 s each on 4 vCPUs (AMD EPYC).", "PBE0 single points without and with spin–orbit coupling, in the DFT code, 3 runs (2 to 4 atoms): 3 to 37 s each on 4 vCPUs (AMD EPYC).", "CCSD(T) in a triple-zeta basis, and MP2 in a quadruple-zeta one, in the DFT code (4 atoms): 71 s on 8 vCPUs (AMD EPYC).", "CCSD(T) in a triple-zeta basis, and MP2 in a quadruple-zeta one, in the DFT code, 2 runs (1 to 3 atoms): 4 to 55 s each on 4 vCPUs (AMD EPYC).", "PBE0-D3(BJ) single points of the two unrelaxed fragments, in the DFT code (3 atoms): 11 s on 4 vCPUs (AMD EPYC)."]}